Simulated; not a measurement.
{"formula": "Ca3Ti2O7", "space_group": "Cmc2_1", "property": "Seebeck coefficient against doping and temperature", "of": {"carriers": "holes"}, "method": {"name": "Boltzmann equation at a constant relaxation time, on HSE06's bands with spin–orbit coupling, as our own script fitted them to its levels and r²SCAN's", "program": "The DFT code and BoltzTraP2 26.3.1", "known_error": "In our only tests with gaps over 1 eV in r²SCAN, on three oxides and TiCoSb, whose gaps reach 2.2 eV, it fell short of all 14 measured coefficients, typically by a third. Our checks add no k-points between the lines that a note describes, so a value can occasionally be off by several times what they show, above all where many bands cross near an edge, as in a supercell."}, "notes": ["Each mass is that of one parabolic band with as many holes and the same conductivity or Seebeck coefficient.", "The values without an axis are for grains of all orientations side by side.", "While one sign of carrier conducts, the coefficient depends on how the relaxation time changes with energy, and not on its length. The second set of values has scattering in proportion to the density of states, which in doped crystals missed measurements by more, nearly always falling short, and sometimes had the wrong sign.", "Doping only moves the Fermi level in the static crystal's bands, which is crude at 10²¹ per cm³. Phonon drag and polarons are left out, and whether the crystal can be so doped or so heated isn't calculated.", "The remaining notes are on the crystal's structure and ground state.", "The gap in r²SCAN is typically 20 to 30% too narrow, by our tests."], "caution": "Some of these results are doubtful; see the notes after them.", "values": {"net_doping_per_cm3": [1e+18, 1e+19, 1e+20, 1e+21], "seebeck_coefficient_microvolt_per_K": {"300 K": [797, 599, 401, 206], "600 K": [854, 655, 457, 258], "900 K": [886, 687, 489, 290]}, "seebeck_coefficient_with_scattering_by_density_of_states_microvolt_per_K": {"300 K": [767, 569, 371, 181], "600 K": [838, 640, 441, 245], "900 K": [875, 676, 478, 280]}, "seebeck_coefficient_by_axis_microvolt_per_K": {"a": {"300 K": [832, 633, 434, 231], "600 K": [856, 658, 459, 258], "900 K": [877, 678, 480, 280]}, "b": {"300 K": [793, 594, 396, 202], "600 K": [852, 653, 455, 257], "900 K": [886, 687, 489, 290]}, "c": {"300 K": [787, 588, 391, 199], "600 K": [854, 656, 457, 260], "900 K": [890, 692, 494, 296]}}, "conductivity_over_relaxation_time_1e18_per_ohm_m_s": {"300 K": [0.0037, 0.037, 0.37, 3.5], "600 K": [0.003, 0.03, 0.29, 2.9], "900 K": [0.0025, 0.025, 0.25, 2.4]}, "conductivity_over_relaxation_time_by_axis_1e18_per_ohm_m_s": {"a": {"300 K": [0.0019, 0.019, 0.19, 2.0], "600 K": [0.0018, 0.018, 0.18, 1.7], "900 K": [0.0014, 0.014, 0.14, 1.4]}, "b": {"300 K": [0.0048, 0.048, 0.48, 4.5], "600 K": [0.0037, 0.037, 0.37, 3.6], "900 K": [0.0031, 0.031, 0.31, 3.0]}, "c": {"300 K": [0.0044, 0.044, 0.43, 4.0], "600 K": [0.0034, 0.034, 0.34, 3.2], "900 K": [0.0028, 0.028, 0.28, 2.8]}}, "fermi_level_below_the_valence_band_top_eV": {"300 K": [-0.18, -0.12, -0.06, 0.0], "600 K": [-0.41, -0.3, -0.18, -0.05], "900 K": [-0.66, -0.48, -0.3, -0.12]}, "conductivity_mass_in_electron_masses": {"300 K": [7.6, 7.6, 7.7, 8.0], "600 K": [9.5, 9.5, 9.6, 9.9], "900 K": [11, 11, 11, 12]}, "seebeck_mass_in_electron_masses": {"300 K": [10, 10, 10, 10], "600 K": [8.1, 8.1, 8.1, 7.8], "900 K": [6.9, 6.9, 6.9, 6.8]}, "highest_power_factor_over_relaxation_time_1e10_W_per_m_K2_s": {"300 K": 15, "600 K": 19, "900 K": 20}, "doping_at_that_power_factor_per_cm3": {"300 K": 1e+21, "600 K": 1e+21, "900 K": 1e+21}, "seebeck_coefficient_at_that_power_factor_microvolt_per_K": {"300 K": 206, "600 K": 258, "900 K": 290}, "gap_of_these_bands_eV": 4.06}, "structure": {"cell": {"a": 19.385, "b": 5.406, "c": 5.451}, "sites": [["Ca", "4a", 0, 0.2462, 0], ["Ca", "8b", 0.1876, 0.2415, 0.0761], ["Ti", "8b", 0.0996, 0.2499, 0.5438], ["O", "4a", 0, 0.3215, 0.5516], ["O", "8b", 0.0843, 0.0388, 0.2446], ["O", "8b", 0.1121, 0.4601, 0.824], ["O", "8b", 0.1976, 0.1861, 0.5164]], "relaxed_in": "r²SCAN", "starting_structure": "a calculated one from the Materials Project"}, "ground_state": {"method": "r²SCAN", "program": "dft", "energy_above_hull_meV_per_atom": 11, "magnetic_order": "none"}, "notes_on_the_results": {"notes": ["The holes are so heavy that they may hop rather than move in bands, which the calculation assumes.", "The bands are r²SCAN's, corrected by a fit to HSE06's own levels at 36 k-points. Near the edges the fit misses a point that is left out of it by about 4 meV, on average.", "The bands have a gap of 4.06 eV, against a gap of 2.91 eV in r²SCAN with spin–orbit coupling.", "Within 0.3 eV of their top, the valence bands have maxima at the zone-boundary point k = (0.5, 0.5, 0.5) (one valley), at the zone-boundary point k = (0.5, 0.5, 0.5) (one valley, 0.03 eV lower), at Γ (one valley, 0.07 eV lower), at a point near k = (0.99, 0.35, 0.13) (4 valleys, 0.07 eV lower) and further off at other points. Here k is in the reciprocal axes of the conventional cell. Valleys with a barrier of under 15 meV between them count as one. Where two bands cross, the interpolation can make the crossing look like a valley.", "The sums count the calculated bands' states within 1.2 eV of the band edges, with BoltzTraP2's limit on the Fermi function's argument (fd._FD_XMAX) set to 60. For the second set, our script finds the mean squared velocity at each energy in bins of 0.005 meV, on up to eight randomly shifted k-meshes.", "BoltzTraP2 interpolated the bands from 257 k-points that symmetry leaves distinct, and misses further points near the edges by about 3 meV. The crystal's lattice planes lie up to 9.7 Å apart, so each k-point near a band edge was put on a line of 12 across the zone, at right angles to those planes. As a check, the sums were repeated with lines of half as many, and with a Fourier series that is smoother from one line to the next, each time with other random shifts. That changes the given tables of Seebeck coefficients and conductivities by 4% or less, with a coefficient's size taken as at least 86 μV/K and at most 500.", "The highest power factor is sought among the dopings of 10¹⁷ to 10²¹ per cm³ that give the coefficient the carriers' own sign, and leave the Fermi level within 0.5 eV of the gap. At 300, 600 and 900 K it is still rising at one of those limits."]}, "run_times": {"this_property": ["r²SCAN+SOC single point with band energies, 8 runs (24 atoms, 36 k-points): from 21 s (bands at 6 k-points) to 2.5 min (bands at 58 k-points) on 16 vCPUs, summing to 8.0 min.", "Gaussian-process model of a hybrid's correction to the bands, 3 runs: 2 to 3 s each on 4 vCPUs (AMD EPYC), summing to 7 s.", "HSE06+SOC single point with band energies, 4 runs (24 atoms, 15 k-points, light settings): from 2.2 min (bands at 6 k-points) to 3.1 min (bands at 9 k-points) on 32 vCPUs (AMD EPYC), summing to 11 min.", "BoltzTraP2, band interpolation and Boltzmann transport, 3 runs (24 atoms, 44 bands): from 54 s (148 irreducible k-points) to 63 s (257 irreducible k-points) on 4 vCPUs (AMD EPYC), summing to 3.0 min.", "BoltzTraP2, band interpolation and search for valleys (24 atoms, 44 bands, 88 irreducible k-points): 5 s on 4 vCPUs (AMD EPYC).", "Together these used 8.1 vCPU-hours."]}}